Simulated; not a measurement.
{"material": "amorphous Si₆₉Al₃₁ oxynitride with 28% N", "family": "silicate glasses and oxynitrides", "design": {"base": "Si", "second": "Al", "second_percent": 31, "third": null, "third_percent": 0, "fourth": null, "fourth_percent": 0, "nitrogen": 28}, "nominal_atomic_percent": {"Al": 11.84, "N": 17.31, "O": 44.5, "Si": 26.35}, "method": "The learned potential PET-MAD-S 1.6 cooled 6 melts of about 101 atoms (starting temperature 4000 to 4300 K) at 87 to 94 K/ps, with its pressure corrected to DFT's, to 45% of their starting temperature, and then to 300 K in a few ps. r²SCAN+rVV10 then relaxed each glass's atoms and volume at 0 K. Springs kept the hot anions from pairing. So fast a quench leaves more disorder than a real glass has, and the composition may really crystallise or unmix. VASP then calculated the cells in r²SCAN+rVV10 at one k-point, without spin. A cell counts as relaxed if no force is over 0.15 eV/Å. A learned potential proposes how the ions follow a strain or a field, and directions in which it slides are pinned. That can leave one cell's modulus a fifth too high. The moduli are Voigt's averages, an upper bound. Neighbours are counted within 1.32 times the cation's usual distance to its three nearest anions, and their means are over the cations. The mean bond length averages each kind of bond's median. The formation energy is from the elements' crystals and molecules, whose runs had their own cutoff and k-meshes, with no correction. The electrons' responses are plain r²SCAN's. The spectrum is of independent electrons on a finer mesh, with the empty bands raised by HSE06's shift. Tauc's line is fitted where α is 30,000 to 200,000 per cm, and no gap is given where it ends well below the cells' lowest transitions. The index is at 633 nm, from ε∞ in a finite field, with that spectrum's dispersion.", "check_against_measurements": {"summary": "Against measurements on dense films and bulk glasses of oxides and oxynitrides, this method's mean error, and its root-mean-square error in a change, were: density 1% low and 5% (45 cases); Young's modulus 18% low and 21% (29 cases); index 1% high and 3% (34 cases); dielectric constant κ 3% low and 37% (76 cases); Tauc gap 13% low and 23% (31 cases, and 1 with no value). Over amorphous materials of all sorts, they were 1% high and 2% for 50 bond lengths, and 1% high and 13% for 53 coordination numbers. No formation energy or thermal conductivity was compared.", "properties": {"density": {"bar": "met", "least_change_taken_as_resolved": "12%"}, "Young's modulus": {"bar": "missed, with an error in a change of 21% (23% among films), against a bar of 11% and 64% for predicting no change", "least_change_taken_as_resolved": "26%"}, "refractive index": {"bar": "missed, with an error in a change of 4.1% among films, against a bar of 3.5% and 19% for predicting no change", "least_change_taken_as_resolved": "7%"}, "dielectric constant κ": {"bar": "missed, with an error in a change of 37% (45% among films), against a bar of 15% and 90% for predicting no change", "least_change_taken_as_resolved": "57%"}, "Tauc gap": {"bar": "missed, with an error in a change of 23%, against a bar of 9% and 39% for predicting no change", "least_change_taken_as_resolved": "26%"}, "mean bond length": {"bar": "missed, with an error in a change of 2.7% among films, against a bar of 2% and 22% for predicting no change", "least_change_taken_as_resolved": "4%"}, "mean coordination number": {"bar": "missed, with an error in a change of 13% (15% among films), against a bar of 10% and 69% for predicting no change", "least_change_taken_as_resolved": "17%"}}}, "density_g_per_cm3": {"mean": 2.715, "standard_error": 0.021, "cells": 6}, "youngs_modulus_gpa": {"mean": 128.344, "standard_error": 4.233, "cells": 6}, "refractive_index": {"mean": 1.685, "standard_error": 0.005, "cells": 4}, "static_dielectric_constant": {"mean": 6.247, "standard_error": 0.167, "cells": 4}, "tauc_gap_ev": {"mean": 5.371, "standard_error": 0.274, "cells": 4}, "mean_coordination": {"mean": 4.056, "standard_error": 0.024, "cells": 6}, "mean_bond_length_angstrom": {"mean": 1.712, "standard_error": 0.003, "cells": 6}, "formation_energy_ev_per_atom": {"mean": -2.419, "standard_error": 0.009, "cells": 6}, "reuss_lower_bound_on_youngs_modulus_gpa": 122.352, "neighbours": {"Al": {"N": {"number": 1.493, "median_distance_angstrom": 1.86}, "O": {"number": 2.676, "median_distance_angstrom": 1.808}}, "N": {"Al": {"number": 1.01, "median_distance_angstrom": 1.86}, "Si": {"number": 2.086, "median_distance_angstrom": 1.714}}, "O": {"Al": {"number": 0.706, "median_distance_angstrom": 1.808}, "Si": {"number": 1.569, "median_distance_angstrom": 1.629}}, "Si": {"N": {"number": 1.369, "median_distance_angstrom": 1.714}, "O": {"number": 2.638, "median_distance_angstrom": 1.629}}}, "spectrum": {"note": "Near and below the gap it includes the defect states that so fast a quench leaves.", "photon_energy_ev": [4.4, 4.9, 5.4, 5.9, 6.4, 6.9, 7.4, 7.9, 8.4], "epsilon_2": [0.001, 0.009, 0.04, 0.102, 0.201, 0.383, 0.552, 0.923, 1.244]}, "notes_on_the_results": {"remarks": ["HSE06's highest filled and lowest empty levels at Γ, which may be a defect's, lie 4.57, 4.02, 4.86, 5.04 eV apart in the cells. It puts the six levels on each side of the gap 0.99 eV further apart, on average, than r²SCAN does.", "Tauc's line is fitted to the cells' mean r²SCAN spectrum of independent electrons, raised by that much, where α is 30,000 to 200,000 cm⁻¹. α first reaches 10,000 cm⁻¹ at 5.70 eV and 100,000 cm⁻¹ at 7.40 eV.", "The cells' own indices are 1.695, 1.680, 1.692, 1.674, and those cells' mean density is 2.717 g/cm³."]}, "run_times": ["melt and quench on the learned potential PET-MAD-S 1.6 (with VASP's single points, to correct its pressure), 6 runs (97 to 102 atoms): 4,432 to 5,865 s each on 4 vCPUs (AMD EPYC, Intel Xeon).", "r²SCAN+rVV10 relaxation in VASP, 6 runs (97 to 102 atoms): 293 to 404 s each on 16 vCPUs (AMD EPYC, Intel Xeon).", "r²SCAN response to a field in VASP, 4 runs (97 to 102 atoms): 632 to 1,568 s each on 16 vCPUs (AMD EPYC, Intel Xeon).", "r²SCAN+rVV10 force constants in VASP, 4 runs (97 to 102 atoms): 353 to 590 s each on 16 vCPUs (AMD EPYC, Intel Xeon).", "r²SCAN+rVV10 elastic constants in VASP, 6 runs (97 to 102 atoms): 682 to 966 s each on 16 vCPUs (AMD EPYC).", "HSE06 levels in VASP, 4 runs (97 to 102 atoms): 112 to 145 s each on 16 vCPUs (AMD EPYC).", "r²SCAN optical spectrum in VASP, 4 runs (97 to 102 atoms): 526 to 947 s each on 16 vCPUs (AMD EPYC)."]}